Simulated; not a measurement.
{"material": "GaN with B on 4.17% of the cation sites, as a (0001) film at -1% biaxial strain", "series": ["GaN with 2 B on cation sites, in a cell of 48 formula units, as a film: the strain changes", "GaN with n B on cation sites, in a cell of 48 formula units, as a film at -1% strain: the number n changes"], "method": "Plane-wave PAW DFT in our DFT code, with static nuclei, in a neutral periodic cell of 48 formula units, Ga46B2N48. Structures were searched with the learned potential PET-MAD, which also proposed the steps, and relaxed on r²SCAN+rVV10's forces at the k-point (¼, ¼, ¼). Values in r²SCAN, PBEsol and LDA are each relaxed again in that functional, on its own lattice, and HSE06's are single points on the r²SCAN+rVV10 structures. Energies, gaps and charges are taken on four k-points that include Γ, after a search for lower electronic states, which also tries spin in the main method, and in the others if the gap is narrow. A gap is between the last filled and the first empty level there, a defect's included. The smooth cutoff is centred at 570 eV, or 510 eV in HSE06. The film is a bulk cell with no surfaces, whose plane is held at this strain from the same composition's stress-free wurtzite phase (positive is tensile). Its height is free. The cations are in one fixed quasi-random arrangement. Coordinations are Hoppe's effective ones, with their weighted bond lengths. The dopants' and vacancies' sites aren't searched again in the reversed state, so it can differ in energy. Uniform reversal is a climbing elastic band on which the columns of atoms along c are held in step. The atoms are otherwise free. A barrier is its top over the starting state. That top wasn't tested for a second unstable direction, so a lower way may lie beside it. The polarisation is half the charge that a reversal moves along c, by Berry phases. Those phases, and the images' and the reversed state's energies, are at (¼, ¼, ¼). The steepest slope is the field along c at which the band's own path would run downhill throughout. Nothing is relaxed in a field, so it only estimates the intrinsic coercive field. Real films switch by nuclei and moving walls, at lower fields. The free path holds no atoms, and its barrier depends on the cell's size. It was searched with PET-MAD, on which its way between the saddles rests. The other methods have only the saddle that is highest in the main one.", "known_errors": ["The checks against measurements give mean differences, for r²SCAN+rVV10 unless another method is named. Our marks were set beforehand. A value's is in brackets, and changes between compositions or stresses have to be within 50% of their size, with 80% going the right way.", "The polarisation, against the remanent one of AlScN, AlBN, AlYN, AlGdN, GaScN and ZnMgO films: 7% off on 15 values (mark 10%); the changes are 37% off; 6 of 6 go the right way. This met our marks.", "The steepest slope of a uniform reversal's energy against its polarisation, in stress-free cells, against alloy films' coercive fields: 4.0 times as large on 9 values (mark 50%). This missed our marks. In clamped AlScN it's 6 times. Films switch by nuclei and moving walls.", "That slope's relative changes, against those of coercive fields: the changes are 39% off; 12 of 14 go the right way. This met our marks.", "Barriers have no measured values. Other dopants weren't checked, nor the effects of vacancies.", "VASP's r²SCAN+rVV10 differs by 1% on 6 barriers (of 228 meV per formula unit on average).", "In undoped crystals, on 24 barriers (of 409 meV per formula unit on average), the differences from the RPA are 3% for r²SCAN+rVV10, 4% for r²SCAN, 8% for PBEsol, 4% for LDA and 2% for HSE06.", "The free path is searched twice, the second time harder, and the lower sound one is kept. ", "Our DFT code warns that the Berry phases' mesh is coarse, but 2×2×4 k-points changed 7 polarisations by 0.2% at most.", "Another quasi-random arrangement of the dopants changed 12 uniform barriers by 4% on average, and 19 meV per formula unit at most."], "starting_state": {"r²SCAN+rVV10": {"a_A": 3.119, "c_A": 5.159, "c_over_a": 1.654, "mean_u": 0.3741, "least_and_most_buckling_of_a_column_A": [0.62, 0.79], "volume_per_cation_site_A3": 21.73, "by_element": {"Ga": {"coordination": 4.0, "bond_A": 1.931, "bader_charge_e": 1.67}, "B": {"coordination": 4.0, "bond_A": 1.647, "bader_charge_e": 2.21}, "N": {"coordination": 3.8, "bond_A": 1.906, "bader_charge_e": -1.69}}, "mean_stress_in_the_plane_GPa": -4.9}, "gap_eV": {"r²SCAN+rVV10": 2.51, "HSE06": 3.42}}, "uniform_reversal": {"by the layered hexagonal structure": {"motion": "Each buckled layer flattens, and buckles the other way.", "barrier_meV_per_formula_unit": {"r²SCAN+rVV10": 584.7, "r²SCAN": 566.7, "PBEsol": 560.2, "LDA": 593.2, "HSE06": 574.2}, "polarisation_uC_per_cm2": {"r²SCAN+rVV10": 140.6, "r²SCAN": 139.8, "PBEsol": 140.2, "LDA": 143.1}, "steepest_slope_as_a_field_there_and_back_MV_per_cm": {"r²SCAN+rVV10": [44.9, 44.9], "r²SCAN": [42.7, 42.7], "PBEsol": [43.1, 43.2], "LDA": [46.4, 46.5]}, "reversed_state's_energy_meV_per_formula_unit": {"r²SCAN+rVV10": 0.0, "r²SCAN": 0.0, "PBEsol": 0.0, "LDA": 0.0}, "r²SCAN+rVV10": {"anions'_mean_travel_against_the_cations_A": 1.299, "effective_charge_of_an_anion_over_that_travel_e": -2.94, "images": {"charge_switched_uC_per_cm2": [0.0, 0.0, 0.0, 1.6, 8.9, 28.2, 46.7, 64.5, 81.1, 100.1, 118.2, 140.5, 149.6, 164.9, 180.8, 197.3, 213.1, 227.8, 242.0, 255.6, 267.8, 277.4, 281.1], "energy_meV_per_formula_unit": [0.0, 0.0, 0.0, 3.7, 29.5, 133.2, 245.8, 349.5, 435.6, 514.0, 563.2, 585.4, 581.8, 559.3, 514.9, 448.7, 369.6, 286.5, 200.6, 118.4, 52.1, 11.1, 0.0], "largest_force_left_eV_per_A": 0.05}}, "top": {"r²SCAN+rVV10": {"a_A": 3.119, "c_A": 5.263, "c_over_a": 1.687, "mean_u": 0.5, "least_and_most_buckling_of_a_column_A": [0.0, 0.0], "volume_per_cation_site_A3": 22.17, "by_element": {"Ga": {"coordination": 3.1, "bond_A": 1.832, "bader_charge_e": 1.7}, "B": {"coordination": 3.0, "bond_A": 1.469, "bader_charge_e": 2.29}, "N": {"coordination": 2.9, "bond_A": 1.789, "bader_charge_e": -1.72}}, "mean_stress_in_the_plane_GPa": -21.7}, "gap_eV": {"r²SCAN+rVV10": 2.71, "HSE06": 3.58}}}}, "lowest_free_path_found": {"search": "PET-MAD relaxed 10 paths, towards 1 reversed state. The one that was kept, by its r²SCAN+rVV10 top, began as the route by the layered hexagonal structure, taken by single columns. It has 22 high summits in PET-MAD, of which r²SCAN+rVV10 refined 1.", "barrier_meV_per_formula_unit": {"r²SCAN+rVV10": 121.1, "r²SCAN": 114.3, "PBEsol": 113.3, "LDA": 121.8, "HSE06": 111.7}, "r²SCAN+rVV10": {"barrier_eV_per_cell": 5.81, "barrier_over_the_lowest_uniform_one": 0.21, "columns_at_the_top": {"under a fifth of the way": 13, "on their way": 1, "over four fifths of the way": 10}}, "top": {"r²SCAN+rVV10": {"a_A": 3.119, "c_A": 5.266, "c_over_a": 1.688, "mean_u": 0.4834, "least_and_most_buckling_of_a_column_A": [-0.82, 0.83], "volume_per_cation_site_A3": 22.18, "by_element": {"Ga": {"coordination": 3.9, "bond_A": 1.924, "bader_charge_e": 1.67}, "B": {"coordination": 3.9, "bond_A": 1.629, "bader_charge_e": 2.24}, "N": {"coordination": 3.8, "bond_A": 1.896, "bader_charge_e": -1.7}}, "mean_stress_in_the_plane_GPa": -6.6}, "gap_eV": {"r²SCAN+rVV10": 2.5, "HSE06": 3.4}}}, "changes": {"from": "GaN with B on 4.17% of the cation sites, as a (0001) film at 0% biaxial strain", "the barrier to uniform reversal by the layered hexagonal structure, in meV per formula unit": {"r²SCAN+rVV10": 45.8, "r²SCAN": 40.6, "PBEsol": 43.1, "LDA": 47.2, "HSE06": 41.4, "methods_agree_on_the_sign": "yes"}, "the barrier on the lowest free path found, in meV per formula unit": {"r²SCAN+rVV10": 5.3, "r²SCAN": 4.8, "PBEsol": 4.9, "LDA": 5.5, "HSE06": 4.6, "methods_agree_on_the_sign": "yes"}, "the polarisation that reverses by the layered hexagonal structure, in μC/cm²": {"r²SCAN+rVV10": 4.1, "r²SCAN": 3.9, "PBEsol": 4.1, "LDA": 4.1, "methods_agree_on_the_sign": "yes"}}, "r²SCAN+rVV10_structure_at_the_top_by_the_layered_hexagonal_structure": {"cell_A": [[9.358, 0.0, 0.0], [0.0, 10.805, 0.0], [0.0, 0.0, 10.526]], "fractional_positions": {"Ga": "0.9966 0.0001 0.9708; 0.1639 0.2515 0.9689; 0.9954 0.1642 0.2376; 0.1678 0.4095 0.2297; 0.0101 0.9971 0.4637; 0.1759 0.2380 0.4655; 0.9995 0.1673 0.6991; 0.1675 0.4170 0.7039; 0.0005 0.4993 0.9879; 0.1656 0.7484 0.9917; 0.9899 0.6695 0.2234; 0.1687 0.9216 0.2064; 0.0045 0.5025 0.4496; 0.1738 0.7623 0.4420; 0.0034 0.6666 0.7164; 0.1683 0.9170 0.7282; 0.3340 0.9992 0.9711; 0.5032 0.2526 0.9736; 0.3390 0.1620 0.2040; 0.5094 0.4257 0.2256; 0.4906 0.2409 0.4613; 0.3324 0.1656 0.7328; 0.4968 0.4140 0.7136; 0.3325 0.4993 0.9914; 0.5010 0.7452 0.9498; 0.3470 0.6692 0.2221; 0.5080 0.9051 0.1988; 0.3337 0.5006 0.4496; 0.4920 0.7616 0.4884; 0.3291 0.6652 0.7167; 0.4989 0.9215 0.7373; 0.6709 0.0014 0.9705; 0.8326 0.2497 0.9826; 0.6663 0.1661 0.2372; 0.8241 0.4286 0.2217; 0.6530 0.9974 0.4650; 0.8322 0.2571 0.4577; 0.6674 0.1673 0.6958; 0.8361 0.4151 0.7180; 0.6676 0.5010 0.9541; 0.8316 0.7497 0.9592; 0.8263 0.9044 0.2451; 0.6609 0.5046 0.4832; 0.8312 0.7451 0.4805; 0.6660 0.6675 0.7159; 0.8344 0.9182 0.6956", "B": "0.3335 0.9987 0.4669; 0.6665 0.6679 0.2202", "N": "0.9961 0.9933 0.2396; 0.1697 0.2416 0.2344; 0.9967 0.1679 0.4617; 0.1698 0.4107 0.4692; 0.0034 0.9996 0.6948; 0.1687 0.2487 0.7000; 0.9999 0.1658 0.9749; 0.1660 0.4175 0.9643; 0.0032 0.4988 0.2256; 0.1684 0.7521 0.2255; 0.0039 0.6734 0.4474; 0.1962 0.9320 0.4661; 0.0001 0.5009 0.7118; 0.1669 0.7514 0.7082; 0.9966 0.6670 0.9924; 0.1618 0.9145 0.9685; 0.3416 0.9938 0.1771; 0.5012 0.2545 0.2304; 0.3345 0.1345 0.4626; 0.4988 0.4121 0.4564; 0.3314 0.0013 0.7611; 0.4972 0.2478 0.7044; 0.3337 0.1714 0.9742; 0.5028 0.4188 0.9828; 0.3321 0.4985 0.2152; 0.5313 0.7364 0.2178; 0.3367 0.6680 0.4455; 0.4687 0.9302 0.4693; 0.3336 0.5002 0.7258; 0.4934 0.7534 0.7203; 0.3356 0.6685 0.9932; 0.5066 0.9133 0.9667; 0.6633 0.9986 0.2414; 0.8302 0.2560 0.2176; 0.6678 0.1681 0.4719; 0.8303 0.4250 0.4530; 0.6644 0.9981 0.6940; 0.8340 0.2492 0.7227; 0.6663 0.1664 0.9611; 0.8313 0.4180 0.9866; 0.6655 0.5321 0.2244; 0.8038 0.7347 0.2212; 0.6584 0.6728 0.5100; 0.8316 0.9145 0.4614; 0.6662 0.4953 0.7128; 0.8382 0.7521 0.7186; 0.6686 0.6654 0.9259; 0.8330 0.9152 0.9794"}}, "run_times": ["one route's r²SCAN+rVV10 relaxations and elastic bands in our DFT code, with starts and steps from PET-MAD (96 atoms): 2,482 s on 8 vCPUs (AMD EPYC 9755).", "a search for paths with PET-MAD, and its r²SCAN+rVV10 saddles in our DFT code, 2 runs (96 atoms): 2,994 to 3,819 s each on 16 vCPUs (Intel Xeon).", "r²SCAN+rVV10 single points in our DFT code, with a search for lower electronic states and Bader charges (96 atoms): 346 s on 8 vCPUs (AMD EPYC).", "the phases, bands and saddle relaxed again in r²SCAN, in our DFT code, with steps from PET-MAD (96 atoms): 1,799 s on 8 vCPUs (AMD EPYC).", "r²SCAN single points in our DFT code, with a search for lower electronic states (96 atoms): 130 s on 8 vCPUs (Intel Xeon).", "the phases, bands and saddle relaxed again in PBEsol, in our DFT code, with steps from PET-MAD (96 atoms): 709 s on 8 vCPUs (Intel Xeon).", "PBEsol single points in our DFT code, with a search for lower electronic states (96 atoms): 93 s on 8 vCPUs (Intel Xeon).", "the phases, bands and saddle relaxed again in LDA, in our DFT code, with steps from PET-MAD (96 atoms): 640 s on 8 vCPUs (AMD EPYC).", "LDA single points in our DFT code, with a search for lower electronic states (96 atoms): 131 s on 8 vCPUs (Intel Xeon).", "HSE06 single points in our DFT code, with a search for lower electronic states (96 atoms): 802 s on 16 vCPUs (AMD EPYC).", "r²SCAN+rVV10 single points in our DFT code, with a search for lower electronic states and Berry phases (96 atoms): 265 s on 16 vCPUs (Intel Xeon).", "r²SCAN single points in our DFT code, with a search for lower electronic states and Berry phases (96 atoms): 621 s on 8 vCPUs (Intel Xeon).", "PBEsol single points in our DFT code, with a search for lower electronic states and Berry phases (96 atoms): 374 s on 8 vCPUs (Intel Xeon).", "LDA single points in our DFT code, with a search for lower electronic states and Berry phases (96 atoms): 376 s on 8 vCPUs (AMD EPYC)."]}